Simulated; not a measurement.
{"material": "amorphous In₅₆Zn₂₈Al₁₆ oxide", "family": "amorphous oxide semiconductors", "design": {"base": "In", "second": "Al", "second_percent": 16, "third": "Zn", "third_percent": 28, "fourth": null, "fourth_percent": 0}, "nominal_atomic_percent": {"Al": 6.78, "In": 23.73, "O": 57.63, "Zn": 11.86}, "method": "One cell of this glass, which learned potentials quenched from the melt and DFT then relaxed. One cell's values scatter about the glass's. Springs kept the hot anions from pairing. So fast a quench leaves more disorder than a real glass has, and the composition may really crystallise or unmix. VASP then calculated the cells in r²SCAN+rVV10 at one k-point, without spin. A learned potential proposes how the ions follow a strain or a field, and directions in which it slides are pinned. That can leave one cell's modulus a fifth too high. The moduli are Voigt's averages, an upper bound. Neighbours are counted within 1.32 times the cation's usual distance to its three nearest anions, and their means are over the cations. The mean bond length averages each kind of bond's median. The formation energy is from the elements' crystals and molecules, with no correction. The electrons' responses are plain r²SCAN's. The spectrum is of independent electrons on a finer mesh, with the empty bands raised by HSE06's shift. Tauc's line is fitted where α is 30,000 to 200,000 per cm, and no gap is given where it ends well below the cells' lowest transitions. The index is at 633 nm, from ε∞ in a finite field, with that spectrum's dispersion.", "check_against_measurements": {"summary": "Against measurements on dense films and bulk glasses of oxides and oxynitrides, this method's mean error, and its root-mean-square error in a change, were: density 1% low and 5% (45 cases); Young's modulus 18% low and 21% (29 cases); index 1% high and 3% (34 cases); dielectric constant κ 3% low and 37% (76 cases); Tauc gap 13% low and 23% (31 cases, and 1 with no value). Over amorphous materials of all sorts, they were 1% high and 2% for 50 bond lengths, and 1% high and 13% for 53 coordination numbers. No formation energy or thermal conductivity was compared.", "properties": {"density": {"bar": "met", "least_change_taken_as_resolved": "12%"}, "Young's modulus": {"bar": "missed, with an error in a change of 21% (23% among films), against a bar of 11% and 64% for predicting no change", "least_change_taken_as_resolved": "26%"}, "refractive index": {"bar": "missed, with an error in a change of 4.1% among films, against a bar of 3.5% and 19% for predicting no change", "least_change_taken_as_resolved": "7%"}, "dielectric constant κ": {"bar": "missed, with an error in a change of 37% (45% among films), against a bar of 15% and 90% for predicting no change", "least_change_taken_as_resolved": "57%"}, "mean bond length": {"bar": "missed, with an error in a change of 2.7% among films, against a bar of 2% and 22% for predicting no change", "least_change_taken_as_resolved": "4%"}, "mean coordination number": {"bar": "missed, with an error in a change of 13% (15% among films), against a bar of 10% and 69% for predicting no change", "least_change_taken_as_resolved": "17%"}}}, "atoms_in_the_cell": {"Al": 6, "In": 24, "O": 57, "Zn": 12}, "density_g_per_cm3": 6.125, "youngs_modulus_gpa": 83.386, "mean_coordination": 5.048, "mean_bond_length_angstrom": 2.074, "formation_energy_ev_per_atom": -1.929, "bulk_modulus_gpa": 92.117, "shear_modulus_gpa": 30.904, "failures": [], "structure_from_the_learned_potential": {"cubic_cell_side_angstrom": 10.801, "positions_angstrom": {"Al": [[3.442, 3.498, 0.073], [10.461, 0.86, 8.492], [2.46, 2.264, 4.802], [7.278, 1.728, 1.806], [0.507, 4.904, 0.591], [2.01, 10.694, 3.186]], "In": [[3.678, 6.355, 7.366], [7.119, 0.191, 9.566], [9.275, 2.98, 10.395], [10.408, 2.505, 3.203], [10.002, 6.112, 3.305], [6.407, 7.16, 3.976], [0.551, 6.408, 8.29], [9.562, 3.762, 6.856], [4.862, 1.341, 6.508], [1.982, 3.444, 7.807], [6.461, 5.166, 1.526], [6.951, 6.093, 6.805], [8.155, 8.169, 1.314], [9.281, 8.411, 6.297], [2.162, 9.198, 8.354], [6.397, 3.633, 9.434], [1.271, 8.246, 1.067], [5.653, 9.089, 6.742], [4.603, 2.126, 2.914], [4.109, 0.555, 9.522], [3.013, 5.61, 2.536], [1.657, 1.23, 0.381], [6.053, 7.6, 9.678], [4.576, 8.96, 1.534]], "O": [[7.924, 9.079, 3.169], [10.217, 8.194, 8.053], [7.987, 6.348, 2.629], [2.261, 4.61, 0.779], [1.946, 7.63, 6.926], [0.07, 2.471, 7.944], [2.776, 2.482, 9.56], [8.91, 5.781, 7.41], [3.256, 4.768, 6.118], [7.383, 7.932, 5.789], [8.772, 0.398, 8.164], [6.028, 0.664, 2.422], [1.376, 7.736, 9.826], [5.943, 5.629, 8.541], [10.308, 9.077, 1.773], [5.64, 1.714, 8.565], [1.199, 9.764, 4.412], [6.039, 7.425, 0.96], [8.447, 9.913, 0.016], [10.27, 7.632, 4.663], [10.593, 5.002, 9.787], [2.956, 3.593, 3.682], [2.631, 9.728, 1.885], [4.079, 10.338, 7.543], [0.753, 1.913, 4.866], [2.546, 5.279, 8.829], [5.05, 7.217, 6.107], [6.383, 0.024, 5.749], [9.469, 10.321, 5.426], [8.286, 3.345, 8.558], [3.193, 7.24, 1.184], [8.884, 1.335, 2.376], [10.462, 4.351, 4.203], [10.506, 1.124, 10.293], [2.355, 10.442, 10.055], [6.669, 3.243, 2.54], [6.67, 5.15, 5.029], [10.543, 3.45, 1.222], [4.99, 4.275, 0.076], [7.8, 4.586, 0.035], [8.545, 2.519, 5.521], [8.204, 7.307, 10.162], [5.168, 8.774, 3.53], [5.365, 10.07, 10.612], [1.78, 6.428, 3.929], [0.611, 4.837, 6.849], [0.225, 6.357, 1.515], [2.927, 2.102, 6.493], [0.839, 0.912, 2.254], [6.932, 9.083, 8.416], [5.013, 5.596, 3.069], [0.792, 10.629, 7.645], [3.23, 0.887, 3.977], [5.344, 2.637, 4.919], [3.561, 2.034, 1.082], [7.392, 1.88, 0.042], [4.079, 7.773, 8.952]], "Zn": [[4.686, 4.56, 4.86], [9.824, 9.41, 3.676], [1.466, 4.961, 5.119], [0.508, 0.224, 5.796], [9.758, 0.075, 1.138], [8.968, 8.869, 9.259], [7.182, 3.326, 4.49], [6.496, 10.219, 3.815], [8.216, 0.757, 6.277], [3.042, 6.582, 10.189], [1.482, 7.966, 5.043], [8.715, 5.63, 9.411]]}}, "structure_relaxed_by_dft": {"cubic_cell_side_angstrom": 10.775, "positions_angstrom": {"Al": [[3.422, 3.488, 0.064], [10.444, 0.845, 8.481], [2.452, 2.283, 4.794], [7.252, 1.709, 1.784], [0.49, 4.882, 0.604], [2.009, 10.674, 3.196]], "In": [[3.693, 6.313, 7.366], [7.093, 0.192, 9.529], [9.265, 2.975, 10.326], [10.34, 2.496, 3.23], [9.986, 6.109, 3.31], [6.412, 7.158, 3.953], [0.539, 6.382, 8.268], [9.544, 3.758, 6.808], [4.847, 1.334, 6.473], [1.968, 3.422, 7.796], [6.449, 5.161, 1.506], [6.951, 6.088, 6.797], [8.153, 8.14, 1.311], [9.259, 8.415, 6.299], [2.15, 9.148, 8.342], [6.374, 3.627, 9.389], [1.275, 8.228, 1.075], [5.627, 9.063, 6.694], [4.597, 2.134, 2.901], [4.078, 0.543, 9.465], [3.017, 5.593, 2.534], [1.658, 1.2, 0.411], [6.019, 7.624, 9.665], [4.575, 8.969, 1.55]], "O": [[7.887, 9.024, 3.176], [10.216, 8.193, 8.046], [7.981, 6.321, 2.607], [2.246, 4.6, 0.776], [1.947, 7.579, 6.92], [0.051, 2.467, 7.946], [2.765, 2.452, 9.537], [8.916, 5.787, 7.394], [3.263, 4.751, 6.093], [7.368, 7.921, 5.779], [8.759, 0.376, 8.141], [5.989, 0.64, 2.383], [1.363, 7.693, 9.814], [5.899, 5.623, 8.509], [10.276, 9.045, 1.779], [5.621, 1.71, 8.527], [1.224, 9.739, 4.427], [6.024, 7.419, 0.975], [8.404, 9.89, 0.025], [10.244, 7.624, 4.671], [10.56, 4.957, 9.762], [2.929, 3.6, 3.661], [2.627, 9.729, 1.878], [4.053, 10.305, 7.496], [0.747, 1.931, 4.876], [2.552, 5.24, 8.822], [5.036, 7.18, 6.078], [6.376, 0.034, 5.73], [9.462, 10.31, 5.404], [8.243, 3.322, 8.486], [3.196, 7.232, 1.197], [8.835, 1.305, 2.403], [10.427, 4.347, 4.215], [10.487, 1.107, 10.278], [2.34, 10.395, 10.038], [6.644, 3.228, 2.51], [6.694, 5.14, 5.019], [10.486, 3.437, 1.24], [4.971, 4.266, 0.07], [7.777, 4.565, 0.016], [8.563, 2.506, 5.451], [8.165, 7.298, 10.13], [5.139, 8.766, 3.554], [5.34, 10.034, 10.558], [1.765, 6.425, 3.9], [0.617, 4.818, 6.835], [0.217, 6.347, 1.508], [2.925, 2.103, 6.483], [0.819, 0.909, 2.28], [6.91, 9.065, 8.375], [5.018, 5.582, 3.066], [0.815, 10.607, 7.636], [3.229, 0.901, 3.979], [5.344, 2.638, 4.898], [3.542, 2.036, 1.091], [7.385, 1.874, 0.025], [4.051, 7.757, 8.936]], "Zn": [[4.707, 4.567, 4.852], [9.792, 9.401, 3.671], [1.469, 4.959, 5.105], [0.528, 0.232, 5.792], [9.73, 0.077, 1.142], [8.955, 8.859, 9.241], [7.18, 3.326, 4.45], [6.497, 10.212, 3.807], [8.202, 0.767, 6.249], [3.036, 6.546, 10.187], [1.489, 7.942, 5.046], [8.686, 5.628, 9.387]]}}, "run_times": ["melt and quench on the learned potential PET-MAD-S 1.6 (with VASP's single points, to correct its pressure), 6 runs (97 to 99 atoms): 2,382 to 6,611 s each on 16 vCPUs (AMD EPYC).", "r²SCAN+rVV10 relaxation in VASP, 6 runs (97 to 99 atoms): 670 to 4,175 s each on 16 vCPUs (AMD EPYC).", "r²SCAN response to a field in VASP, 4 runs (97 to 99 atoms): 1,418 to 3,282 s each on 16 vCPUs (AMD EPYC, Intel Xeon).", "r²SCAN+rVV10 force constants in VASP, 4 runs (97 to 99 atoms): 1,358 to 2,202 s each on 16 vCPUs (AMD EPYC).", "r²SCAN+rVV10 elastic constants in VASP, 6 runs (97 to 99 atoms): 2,143 to 2,736 s each on 16 vCPUs (AMD EPYC, Intel Xeon).", "HSE06 levels in VASP, 4 runs (97 to 99 atoms): 186 to 472 s each on 16 vCPUs (AMD EPYC, Intel Xeon).", "r²SCAN optical spectrum in VASP, 4 runs (97 to 99 atoms): 1,346 to 2,446 s each on 16 vCPUs (AMD EPYC)."]}